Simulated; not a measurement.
{"formula": "La2Pt3Cu", "space_group": "Fmmm", "property": "electric field gradients and quadrupole couplings", "method": {"name": "r²SCAN", "program": "dft", "known_error": "These runs use's own PAW data, which differ from the ground state's."}, "notes": ["The gradients are for atoms at rest. Vzz is the tensor's principal value of largest size. A coupling is the size of eQVzz/h, for the isotope's tabulated quadrupole moment Q (Stone, IAEA, INDC(NDS)-0833, 2021). A site's number counts its element's sites in the structure's order.", "Spin–orbit coupling is left out, which can move the gradients at and beside Pt. In our tests it moved some heavy elements' by next to nothing, and Bi's in Bi₂Se₃ by over half."], "caution": "Some of these results are doubtful; see the notes after them.", "values": {"sites": {"La1": {"Vzz_1e21_V_per_m2": -5.15, "asymmetry": 0.53, "isotope": "139La", "quadrupole_coupling_size_MHz": 25.7, "highest_NQR_line_MHz": 5.33}, "La2": {"Vzz_1e21_V_per_m2": 4.39, "asymmetry": 0.42, "isotope": "139La", "quadrupole_coupling_size_MHz": 21.9, "highest_NQR_line_MHz": 4.6}, "Pt1": {"Vzz_1e21_V_per_m2": 24.6, "asymmetry": 0.04, "Vzz_axis": "along a"}, "Pt2": {"Vzz_1e21_V_per_m2": 22.9, "asymmetry": 0.32, "Vzz_axis": "along a"}, "Cu": {"Vzz_1e21_V_per_m2": 7.48, "asymmetry": 0.07, "isotope": "63Cu", "quadrupole_coupling_size_MHz": 39.8, "highest_NQR_line_MHz": 19.9}}}, "structure": {"cell": {"a": 7.821, "b": 8.755, "c": 15.567}, "sites": [["La", "8f", 0.25, 0.25, 0.25], ["La", "8g", 0.249, 0, 0], ["Pt", "8i", 0, 0, 0.1743], ["Pt", "16m", 0, 0.2428, 0.415], ["Cu", "8i", 0, 0, 0.3335]], "relaxed_in": "r²SCAN", "starting_structure": "a calculated one from the Alexandria database"}, "ground_state": {"method": "r²SCAN", "program": "dft", "energy_above_hull_meV_per_atom": 60, "magnetic_order": "none"}, "notes_on_the_results": {"notes": ["By Löwdin's projections in the DFT code, Pt1's d orbitals hold 9.09 electrons, and dxy + dx²−y² − (dxz + dyz)/2 − dz² is −0.06, with z along the axis of Vzz; Pt2's d orbitals hold 9.10 electrons, and dxy + dx²−y² − (dxz + dyz)/2 − dz² is −0.08, with z along the axis of Vzz. These counts move charge from anions to cations, so they compare only between sites with like neighbours, and to about 0.03 electron. A positive imbalance makes Vzz more positive, but uneven p orbitals, which aren't counted, often outweigh it.", "The gradient at Pt1 and Pt2 is what is left of large parts that cancel.", "At La1, La2 and Cu, a coarser mesh of k-points may change the gradient by up to a quarter, or by 0.04 × 10²¹ V/m² where it is small.", "We haven't compared a gradient at Pt1 and Pt2 with measurement, so the known error doesn't cover it."]}, "run_times": {"this_property": ["r²SCAN single point with electric field gradients (12 atoms, 720 k-points): 2.9 min on 4 vCPUs (Intel Xeon).", "r²SCAN single point with electric field gradients on a coarser k-mesh as a check (12 atoms, 400 k-points): 55 s on 4 vCPUs (Intel Xeon).", "r²SCAN single point (12 atoms, 400 k-points): 26 s on 16 vCPUs (AMD EPYC).", "Together these used 22 vCPU-minutes."]}}